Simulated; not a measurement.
{"formula": "Sr2IrN", "space_group": "I-42d", "property": "relaxed structure and formation energy", "method": {"name": "r²SCAN+rVV10", "program": "dft"}, "notes": ["A learned potential took the relaxation's first steps, and DFT finished it. No distortion of lower symmetry was looked for, except any that an order of spins or orbitals brings, so the crystal may be unstable against one.", "The values with spin–orbit coupling rest on a further run, with no atom moved. All the others leave it out.", "The hull is built from a list of measured and predicted phases of these elements, in the same method. Most of those were relaxed by a learned potential and then loosely by DFT, which in a few left the potential's cell as it was.", "In our tests the cohesive energies of 22 transition metals missed by 0.4 eV per atom on average, and a compound carries its elements' errors in proportion.", "The states at the Fermi level are averaged over about 0.1 eV.", "The formation energy is relative to fcc Sr (ferromagnetic in r²SCAN+rVV10, unlike the real metal; the moments lower that metal by about 8 meV per Sr atom), fcc Ir and N₂ molecules."], "structure": {"cell": {"a": 10.594, "c": 3.776}, "sites": [["Sr", "8d", 0.4517, 0.25, 0.125], ["Ir", "4a", 0, 0, 0], ["N", "4b", 0, 0, 0.5]], "relaxed_in": "r²SCAN+rVV10", "before_relaxation": {"source": "a calculated one from the Open Quantum Materials Database", "space_group": "I-42d", "cell": {"a": 10.646, "c": 3.812}, "sites": [["Sr", "8d", 0.4513, 0.25, 0.125], ["Ir", "4a", 0, 0, 0], ["N", "4b", 0, 0, 0.5]]}}, "values": {"formation_energy_eV_per_atom": -0.585, "energy_above_hull_meV_per_atom": 35, "cohesive_energy_eV_per_atom": 4.66, "band_gap_eV": 0.0, "states_at_fermi_level_per_eV_per_atom": 0.51, "unenhanced_sommerfeld_coefficient_mJ_per_K2_per_mol_of_atoms": 1.21, "density_g_per_cm3": 5.98, "volume_Å3_per_atom": 26.49, "magnetic_order": "none", "formation_energy_with_spin_orbit_eV_per_atom": -0.576, "band_gap_with_spin_orbit_eV": 0.0, "states_at_fermi_level_with_spin_orbit_per_eV_per_atom": 0.46, "dimensions_of_bonding": 3, "is_polar": false, "nearest_neighbours_Å": {"Ir–N": 1.89, "Sr–N": 2.74}, "neighbours": {"Sr": "2 N at 2.74 Å (158° apart) and 4 Ir (2 at 3.05 and 2 at 3.58 Å)", "Ir": "2 N at 1.89 Å (180° apart) and 8 Sr (4 at 3.05 and 4 at 3.58 Å)", "N": "2 Ir at 1.89 Å (180° apart) and 4 Sr at 2.74 Å [NIr₂Sr₄ octahedron, angles 80 to 100°]"}, "shortest_distances_of_other_pairs_Å": {"Sr–Sr": 3.78, "Ir–Ir": 3.78}, "lowest_mixture_of_other_formulas": [{"formula": "Sr2N", "space_group": "R-3m", "share_of_atoms": 0.5, "formation_energy_eV_per_atom": -0.724, "structure_is_from": "the Materials Project"}, {"formula": "SrIr2", "space_group": "Fd-3m", "share_of_atoms": 0.25, "formation_energy_eV_per_atom": -0.304, "structure_is_from": "the Materials Project"}, {"formula": "SrIrN", "space_group": "P4_2/mmc", "share_of_atoms": 0.25, "formation_energy_eV_per_atom": -0.728, "structure_is_from": "OQMD"}], "energy_above_that_mixture_meV_per_atom": 35}, "notes_on_the_results": {"notes": ["Another structure of this formula, one from Alexandria in space group P4/mmm, lies 28 meV per atom below the crystal. That structure has a formation energy of −0.613 eV per atom and 27.0 Å³ per atom, and is listed with 4 atoms in its primitive cell. On its own mesh of k-points, that structure's gap is zero in r²SCAN+rVV10.", "No moments survive from a start with parallel spins. The first, coarse run had moments, which died in the relaxation."], "on_the_method": {"known_error": "On compounds with a large volume per atom in our tests, it missed measured formation enthalpies by 0.06 eV per atom and volumes by 1.7% on average. Its competing phases and elements may have used any of our builds. Put on one zero, their energies agreed within 0.13 meV per atom in nine of ten, but about one magnetic run in fifty ended in another state."}}, "run_times": {"relaxation_and_ground_state": ["The learned potential PET-MAD, first guess at the structure, which DFT may not use (8 atoms): 11 s on 4 vCPUs (AMD EPYC).", "r²SCAN+rVV10 single point, 4 runs (8 atoms): from 9 s (160 k-points, light settings) to 27 s (648 k-points) on 4 vCPUs (AMD EPYC), summing to 71 s.", "r²SCAN+rVV10 relaxation, 3 runs (8 atoms): from 13 s (180 k-points, spin-polarised, 4 steps) to 20 s (648 k-points, 5 steps) on 16 vCPUs (AMD EPYC), summing to 49 s.", "r²SCAN+rVV10 single point with band energies (8 atoms, 375 k-points, bands at 129 k-points): 15 s on 16 vCPUs (AMD EPYC).", "r²SCAN+rVV10 single point with density of states (8 atoms, 81 k-points, 648-point k-mesh for the density of states): 20 s on 4 vCPUs (AMD EPYC).", "r²SCAN+rVV10+SOC single point with density of states (8 atoms, 81 k-points, 648-point k-mesh for the density of states): 23 s on 16 vCPUs (AMD EPYC).", "Together these used 30 vCPU-minutes."]}}